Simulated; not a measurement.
{"formula": "La5Ru2Sb", "space_group": "I4/mcm", "property": "plasma frequency and Fermi velocity", "method": {"name": "r²SCAN", "program": "The DFT code and BoltzTraP2 26.3.1", "known_error": "In our tests on 28 metals, its plasma frequencies missed the measured ones by 13% in the median and were mostly too high, most of all in the magnets Fe and FeSn, at 1.7 and 2.6 times the measured."}, "notes": ["BoltzTraP2 interpolated the bands from 301 irreducible k-points. The sums over the Fermi surface are at 300 K, without spin–orbit coupling. The plasma frequency is Drude's, unscreened. All electrons are taken to have one mean free path λ, which isn't calculated. Correlations that make electrons heavier are left out."], "structure": {"cell": {"a": 8.092, "c": 13.993}, "sites": [["La", "4c", 0, 0, 0], ["La", "16l", 0.1598, 0.6598, 0.1317], ["Ru", "8h", 0.3512, 0.8512, 0], ["Sb", "4a", 0, 0, 0.25]], "relaxed_in": "r²SCAN", "starting_structure": "a calculated one from the Alexandria database"}, "values": {"plasma_frequency_eV": 2.22, "rms_fermi_velocity_1e5_m_per_s": 2.53, "resistivity_times_mean_free_path_1e-16_ohm_m2": 27.7, "lowest_plasma_frequency_eV": 2.12, "highest_plasma_frequency_eV": 2.27, "resistivity_times_mean_free_path_along_best_axis_1e-16_ohm_m2": 26.8, "resistivity_times_mean_free_path_along_worst_axis_1e-16_ohm_m2": 29.6}, "ground_state": {"method": "r²SCAN", "program": "dft", "energy_above_hull_meV_per_atom": 49, "magnetic_order": "none"}, "notes_on_the_results": {"notes": ["The plasma frequency is 2.27 eV in the ab plane and 2.12 along c, with a root mean square of 2.22. On their own k-mesh, these sums have 0.84 states per eV and atom at the Fermi level.", "The resistivity times λ is 26.8 × 10⁻¹⁶ Ω m² in the ab plane and 29.6 along c, with a harmonic mean of 27.7."]}, "run_times": {"this_property": ["r²SCAN single point with band energies, 7 runs (16 atoms, 5×5×5 k-mesh): from 15 s (bands at 27 k-points) to 57 s (bands at 320 k-points) on 16 vCPUs (AMD EPYC), summing to 4.6 min.", "BoltzTraP2, band interpolation and Boltzmann transport, 4 runs (16 atoms, 9 bands): from 3 s (27 irreducible k-points) to 3 s (301 irreducible k-points) on 4 vCPUs (AMD EPYC), summing to 12 s.", "Together these used 74 vCPU-minutes."]}}